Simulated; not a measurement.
{"series": "on amorphous SiO₂ with 4.1 OH per nm²: first a precursor of Si binds at O–H and loses OMe as MeOH; and in this step H₂O replaces the grafted group's OMe with OH, releasing MeOH", "what_changes": "the rest of the precursor", "about": "These values are gathered from the members' own records, and the series may have further members that aren't given here. A pair of members is compared in the methods that have both. The methods disagree on it if two put it in opposite orders, each by more than any stated margin, and it's otherwise too close to tell if one is within that margin. Signs are counted likewise. A percentage is null where the mean size is within the margin. Agreement between methods doesn't show that they're right.", "quantities": [{"quantity": "the barrier from the lowest earlier minimum on the surface to the saddle, in eV", "methods_and_checks": [{"for": ["Si(OMe)₄", "Si(nPr)(OMe)₃", "SiMe(OMe)₃"], "about": "Plane-wave PAW DFT on slabs in the DFT code, with no zero-point terms. A learned potential proposed the structures, r²SCAN+rVV10 converged them, and any other method is a single point on those. This sort of step missed our check against measurements. Against 4 measured apparent activation energies, of silanes with silica's OH and of water with Al–CH₃, with zero-point terms added, r²SCAN+rVV10 was off by 0.27 eV on average (31% of their mean size), and too low in 2. On the same structures the error was 0.26 eV (30%) in HSE06-D3(BJ), 0.28 eV (33%) in rev-vdW-DF2, 0.48 eV (56%) in RPBE. Of 5 differences over 0.3 eV between those cases, r²SCAN+rVV10 had the right sign in 3, and was off by 0.45 eV (55%) on average. One reference was measured in supercritical CO₂, and one is our slope through two measured rates. No barrier of a metal precursor, or on a nitride, was checked. As a rough test of energies, one molecule's ligand exchanges in r²SCAN+rVV10 released this share of a whole cycle's measured heat, which includes the film's condensation: 72% for Al₂O₃. RPBE has no dispersion term, so can put a state that dispersion binds, as it does a large adsorbed molecule, far too high. The methods' agreement is therefore also counted without it. A value “on a cluster” is a hybrid's on the slab, corrected to the named method on a cluster that is cut from it, and so isn't independent of that hybrid's."}, {"for": ["SiPh(OMe)₃"], "about": "Plane-wave PAW DFT on slabs in the DFT code, with no zero-point terms. A learned potential proposed the structures, r²SCAN+rVV10 converged them, and any other method is a single point on those. This sort of step missed our check against measurements. Against 4 measured apparent activation energies, of silanes with silica's OH and of water with Al–CH₃, with zero-point terms added, r²SCAN+rVV10 was off by 0.27 eV on average (31% of their mean size), and too low in 2. On the same structures the error was 0.26 eV (30%) in HSE06-D3(BJ), 0.28 eV (33%) in rev-vdW-DF2, 0.48 eV (56%) in RPBE. Of 5 differences over 0.3 eV between those cases, r²SCAN+rVV10 had the right sign in 3, and was off by 0.45 eV (55%) on average. One reference was measured in supercritical CO₂, and one is our slope through two measured rates. No barrier of a metal precursor, or on a nitride, was checked. As a rough test of energies, one molecule's ligand exchanges in r²SCAN+rVV10 released this share of a whole cycle's measured heat, which includes the film's condensation: 72% for Al₂O₃. RPBE has no dispersion term, so can put a state that dispersion binds, as it does a large adsorbed molecule, far too high. The methods' agreement is therefore also counted without it."}], "members": [{"member": "Si(OMe)₄", "note": "Its own record lists a doubt. It lies at whichever site of one amorphous patch its own search chose, so a difference from another member can be that of their sites.", "r²SCAN+rVV10": 0.98, "CCSD(T) on a cluster": 1.18, "HSE06-D3(BJ)": 1.09, "rev-vdW-DF2": 0.98, "RPBE": 1.31, "ωB97M-V": 1.14}, {"member": "Si(nPr)(OMe)₃", "note": "It lies at whichever site of one amorphous patch its own search chose, so a difference from another member can be that of their sites.", "r²SCAN+rVV10": 0.98, "CCSD(T) on a cluster": 1.12, "HSE06-D3(BJ)": 1.04, "rev-vdW-DF2": 0.99, "RPBE": 1.29, "ωB97M-V": 1.08}, {"member": "SiMe(OMe)₃", "note": "It lies at whichever site of one amorphous patch its own search chose, so a difference from another member can be that of their sites.", "r²SCAN+rVV10": 1.07, "CCSD(T) on a cluster": 1.22, "HSE06-D3(BJ)": 1.16, "rev-vdW-DF2": 1.11, "RPBE": 1.33, "ωB97M-V": 1.18}, {"member": "SiPh(OMe)₃", "note": "Its own record lists a doubt. It lies at whichever site of one amorphous patch its own search chose, so a difference from another member can be that of their sites.", "r²SCAN+rVV10": 1.13, "HSE06-D3(BJ)": 1.24, "rev-vdW-DF2": 1.18, "RPBE": 1.63, "ωB97M-V": 1.24}], "agreement": {"margin": 0.03, "all methods but CCSD(T) on a cluster and RPBE": {"on_each_member's_sign": {"agree": 4, "disagree": 0}, "on_each_pair's_order": {"agree": 5, "disagree": 0, "too_close_to_tell": 1}}, "all methods": {"on_each_member's_sign": {"agree": 4, "disagree": 0}, "on_each_pair's_order": {"agree": 4, "disagree": 0, "too_close_to_tell": 2}}, "HSE06-D3(BJ) against r²SCAN+rVV10": {"on_each_member's_sign": {"agree": 4, "disagree": 0}, "on_each_pair's_order": {"agree": 5, "disagree": 0, "too_close_to_tell": 1}, "mean_difference": 0.0925, "mean_absolute_difference_as_percent_of_the_mean_size": 8.9, "mean_absolute_difference_in_changes_between_members_as_percent_of_their_mean_size": 31.5}, "rev-vdW-DF2 against r²SCAN+rVV10": {"on_each_member's_sign": {"agree": 4, "disagree": 0}, "on_each_pair's_order": {"agree": 5, "disagree": 0, "too_close_to_tell": 1}, "mean_difference": 0.025, "mean_absolute_difference_as_percent_of_the_mean_size": 2.4, "mean_absolute_difference_in_changes_between_members_as_percent_of_their_mean_size": 33.3}, "ωB97M-V against r²SCAN+rVV10": {"on_each_member's_sign": {"agree": 4, "disagree": 0}, "on_each_pair's_order": {"agree": 5, "disagree": 0, "too_close_to_tell": 1}, "mean_difference": 0.12, "mean_absolute_difference_as_percent_of_the_mean_size": 11.5, "mean_absolute_difference_in_changes_between_members_as_percent_of_their_mean_size": 33.3}, "RPBE against r²SCAN+rVV10": {"on_each_member's_sign": {"agree": 4, "disagree": 0}, "on_each_pair's_order": {"agree": 4, "disagree": 0, "too_close_to_tell": 2}, "mean_difference": 0.35, "mean_absolute_difference_as_percent_of_the_mean_size": 33.7, "mean_absolute_difference_in_changes_between_members_as_percent_of_their_mean_size": 137.0}, "CCSD(T) on a cluster against r²SCAN+rVV10": {"on_each_member's_sign": {"agree": 3, "disagree": 0}, "on_each_pair's_order": {"agree": 2, "disagree": 0, "too_close_to_tell": 1}, "mean_difference": 0.163, "mean_absolute_difference_as_percent_of_the_mean_size": 16.2, "mean_absolute_difference_in_changes_between_members_as_percent_of_their_mean_size": 66.7}}}, {"quantity": "the largest rise on the whole way from the reactants to the products, any desorption included, in eV", "methods_and_checks": [{"for": ["Si(OMe)₄", "Si(nPr)(OMe)₃", "SiMe(OMe)₃"], "about": "Plane-wave PAW DFT on slabs in the DFT code, with no zero-point terms. A learned potential proposed the structures, r²SCAN+rVV10 converged them, and any other method is a single point on those. This sort of step missed our check against measurements. Against 4 measured apparent activation energies, of silanes with silica's OH and of water with Al–CH₃, with zero-point terms added, r²SCAN+rVV10 was off by 0.27 eV on average (31% of their mean size), and too low in 2. On the same structures the error was 0.26 eV (30%) in HSE06-D3(BJ), 0.28 eV (33%) in rev-vdW-DF2, 0.48 eV (56%) in RPBE. Of 5 differences over 0.3 eV between those cases, r²SCAN+rVV10 had the right sign in 3, and was off by 0.45 eV (55%) on average. One reference was measured in supercritical CO₂, and one is our slope through two measured rates. No barrier of a metal precursor, or on a nitride, was checked. As a rough test of energies, one molecule's ligand exchanges in r²SCAN+rVV10 released this share of a whole cycle's measured heat, which includes the film's condensation: 72% for Al₂O₃. RPBE has no dispersion term, so can put a state that dispersion binds, as it does a large adsorbed molecule, far too high. The methods' agreement is therefore also counted without it. A value “on a cluster” is a hybrid's on the slab, corrected to the named method on a cluster that is cut from it, and so isn't independent of that hybrid's."}, {"for": ["SiPh(OMe)₃"], "about": "Plane-wave PAW DFT on slabs in the DFT code, with no zero-point terms. A learned potential proposed the structures, r²SCAN+rVV10 converged them, and any other method is a single point on those. This sort of step missed our check against measurements. Against 4 measured apparent activation energies, of silanes with silica's OH and of water with Al–CH₃, with zero-point terms added, r²SCAN+rVV10 was off by 0.27 eV on average (31% of their mean size), and too low in 2. On the same structures the error was 0.26 eV (30%) in HSE06-D3(BJ), 0.28 eV (33%) in rev-vdW-DF2, 0.48 eV (56%) in RPBE. Of 5 differences over 0.3 eV between those cases, r²SCAN+rVV10 had the right sign in 3, and was off by 0.45 eV (55%) on average. One reference was measured in supercritical CO₂, and one is our slope through two measured rates. No barrier of a metal precursor, or on a nitride, was checked. As a rough test of energies, one molecule's ligand exchanges in r²SCAN+rVV10 released this share of a whole cycle's measured heat, which includes the film's condensation: 72% for Al₂O₃. RPBE has no dispersion term, so can put a state that dispersion binds, as it does a large adsorbed molecule, far too high. The methods' agreement is therefore also counted without it."}], "members": [{"member": "Si(OMe)₄", "note": "Its own record lists a doubt. It lies at whichever site of one amorphous patch its own search chose, so a difference from another member can be that of their sites.", "r²SCAN+rVV10": 0.98, "CCSD(T) on a cluster": 1.18, "HSE06-D3(BJ)": 1.09, "rev-vdW-DF2": 0.98, "RPBE": 1.31, "ωB97M-V": 1.14}, {"member": "Si(nPr)(OMe)₃", "note": "It lies at whichever site of one amorphous patch its own search chose, so a difference from another member can be that of their sites.", "r²SCAN+rVV10": 0.98, "CCSD(T) on a cluster": 1.12, "HSE06-D3(BJ)": 1.04, "rev-vdW-DF2": 0.99, "RPBE": 1.34, "ωB97M-V": 1.08}, {"member": "SiMe(OMe)₃", "note": "It lies at whichever site of one amorphous patch its own search chose, so a difference from another member can be that of their sites.", "r²SCAN+rVV10": 1.07, "CCSD(T) on a cluster": 1.22, "HSE06-D3(BJ)": 1.16, "rev-vdW-DF2": 1.11, "RPBE": 1.33, "ωB97M-V": 1.18}, {"member": "SiPh(OMe)₃", "note": "Its own record lists a doubt. It lies at whichever site of one amorphous patch its own search chose, so a difference from another member can be that of their sites.", "r²SCAN+rVV10": 1.13, "HSE06-D3(BJ)": 1.24, "rev-vdW-DF2": 1.18, "RPBE": 1.63, "ωB97M-V": 1.24}], "agreement": {"margin": 0.03, "all methods but CCSD(T) on a cluster and RPBE": {"on_each_member's_sign": {"agree": 4, "disagree": 0}, "on_each_pair's_order": {"agree": 5, "disagree": 0, "too_close_to_tell": 1}}, "all methods": {"on_each_member's_sign": {"agree": 4, "disagree": 0}, "on_each_pair's_order": {"agree": 3, "disagree": 0, "too_close_to_tell": 3}}, "HSE06-D3(BJ) against r²SCAN+rVV10": {"on_each_member's_sign": {"agree": 4, "disagree": 0}, "on_each_pair's_order": {"agree": 5, "disagree": 0, "too_close_to_tell": 1}, "mean_difference": 0.0925, "mean_absolute_difference_as_percent_of_the_mean_size": 8.9, "mean_absolute_difference_in_changes_between_members_as_percent_of_their_mean_size": 31.5}, "rev-vdW-DF2 against r²SCAN+rVV10": {"on_each_member's_sign": {"agree": 4, "disagree": 0}, "on_each_pair's_order": {"agree": 5, "disagree": 0, "too_close_to_tell": 1}, "mean_difference": 0.025, "mean_absolute_difference_as_percent_of_the_mean_size": 2.4, "mean_absolute_difference_in_changes_between_members_as_percent_of_their_mean_size": 33.3}, "ωB97M-V against r²SCAN+rVV10": {"on_each_member's_sign": {"agree": 4, "disagree": 0}, "on_each_pair's_order": {"agree": 5, "disagree": 0, "too_close_to_tell": 1}, "mean_difference": 0.12, "mean_absolute_difference_as_percent_of_the_mean_size": 11.5, "mean_absolute_difference_in_changes_between_members_as_percent_of_their_mean_size": 33.3}, "RPBE against r²SCAN+rVV10": {"on_each_member's_sign": {"agree": 4, "disagree": 0}, "on_each_pair's_order": {"agree": 3, "disagree": 0, "too_close_to_tell": 3}, "mean_difference": 0.363, "mean_absolute_difference_as_percent_of_the_mean_size": 34.9, "mean_absolute_difference_in_changes_between_members_as_percent_of_their_mean_size": 138.9}, "CCSD(T) on a cluster against r²SCAN+rVV10": {"on_each_member's_sign": {"agree": 3, "disagree": 0}, "on_each_pair's_order": {"agree": 2, "disagree": 0, "too_close_to_tell": 1}, "mean_difference": 0.163, "mean_absolute_difference_as_percent_of_the_mean_size": 16.2, "mean_absolute_difference_in_changes_between_members_as_percent_of_their_mean_size": 66.7}}}, {"quantity": "the saddle's energy from the gas, in eV", "methods_and_checks": [{"for": ["Si(OMe)₄", "Si(nPr)(OMe)₃", "SiMe(OMe)₃"], "about": "Plane-wave PAW DFT on slabs in the DFT code, with no zero-point terms. A learned potential proposed the structures, r²SCAN+rVV10 converged them, and any other method is a single point on those. This sort of step missed our check against measurements. Against 4 measured apparent activation energies, of silanes with silica's OH and of water with Al–CH₃, with zero-point terms added, r²SCAN+rVV10 was off by 0.27 eV on average (31% of their mean size), and too low in 2. On the same structures the error was 0.26 eV (30%) in HSE06-D3(BJ), 0.28 eV (33%) in rev-vdW-DF2, 0.48 eV (56%) in RPBE. Of 5 differences over 0.3 eV between those cases, r²SCAN+rVV10 had the right sign in 3, and was off by 0.45 eV (55%) on average. One reference was measured in supercritical CO₂, and one is our slope through two measured rates. No barrier of a metal precursor, or on a nitride, was checked. As a rough test of energies, one molecule's ligand exchanges in r²SCAN+rVV10 released this share of a whole cycle's measured heat, which includes the film's condensation: 72% for Al₂O₃. RPBE has no dispersion term, so can put a state that dispersion binds, as it does a large adsorbed molecule, far too high. The methods' agreement is therefore also counted without it. A value “on a cluster” is a hybrid's on the slab, corrected to the named method on a cluster that is cut from it, and so isn't independent of that hybrid's."}, {"for": ["SiPh(OMe)₃"], "about": "Plane-wave PAW DFT on slabs in the DFT code, with no zero-point terms. A learned potential proposed the structures, r²SCAN+rVV10 converged them, and any other method is a single point on those. This sort of step missed our check against measurements. Against 4 measured apparent activation energies, of silanes with silica's OH and of water with Al–CH₃, with zero-point terms added, r²SCAN+rVV10 was off by 0.27 eV on average (31% of their mean size), and too low in 2. On the same structures the error was 0.26 eV (30%) in HSE06-D3(BJ), 0.28 eV (33%) in rev-vdW-DF2, 0.48 eV (56%) in RPBE. Of 5 differences over 0.3 eV between those cases, r²SCAN+rVV10 had the right sign in 3, and was off by 0.45 eV (55%) on average. One reference was measured in supercritical CO₂, and one is our slope through two measured rates. No barrier of a metal precursor, or on a nitride, was checked. As a rough test of energies, one molecule's ligand exchanges in r²SCAN+rVV10 released this share of a whole cycle's measured heat, which includes the film's condensation: 72% for Al₂O₃. RPBE has no dispersion term, so can put a state that dispersion binds, as it does a large adsorbed molecule, far too high. The methods' agreement is therefore also counted without it."}], "members": [{"member": "Si(OMe)₄", "note": "Its own record lists a doubt. It lies at whichever site of one amorphous patch its own search chose, so a difference from another member can be that of their sites.", "r²SCAN+rVV10": 0.46, "CCSD(T) on a cluster": 0.75, "HSE06-D3(BJ)": 0.63, "rev-vdW-DF2": 0.54, "RPBE": 1.17, "ωB97M-V": 0.69}, {"member": "Si(nPr)(OMe)₃", "note": "It lies at whichever site of one amorphous patch its own search chose, so a difference from another member can be that of their sites.", "r²SCAN+rVV10": 0.57, "CCSD(T) on a cluster": 0.79, "HSE06-D3(BJ)": 0.7, "rev-vdW-DF2": 0.67, "RPBE": 1.34, "ωB97M-V": 0.75}, {"member": "SiMe(OMe)₃", "note": "It lies at whichever site of one amorphous patch its own search chose, so a difference from another member can be that of their sites.", "r²SCAN+rVV10": 0.52, "CCSD(T) on a cluster": 0.75, "HSE06-D3(BJ)": 0.66, "rev-vdW-DF2": 0.63, "RPBE": 1.25, "ωB97M-V": 0.71}, {"member": "SiPh(OMe)₃", "note": "Its own record lists a doubt. It lies at whichever site of one amorphous patch its own search chose, so a difference from another member can be that of their sites.", "r²SCAN+rVV10": 0.49, "HSE06-D3(BJ)": 0.67, "rev-vdW-DF2": 0.61, "RPBE": 1.53, "ωB97M-V": 0.66}], "agreement": {"margin": 0.03, "all methods but CCSD(T) on a cluster and RPBE": {"on_each_member's_sign": {"agree": 4, "disagree": 0}, "on_each_pair's_order": {"agree": 2, "disagree": 0, "too_close_to_tell": 4}}, "all methods": {"on_each_member's_sign": {"agree": 4, "disagree": 0}, "on_each_pair's_order": {"agree": 2, "disagree": 2, "too_close_to_tell": 2}}, "HSE06-D3(BJ) against r²SCAN+rVV10": {"on_each_member's_sign": {"agree": 4, "disagree": 0}, "on_each_pair's_order": {"agree": 2, "disagree": 0, "too_close_to_tell": 4}, "mean_difference": 0.155, "mean_absolute_difference_as_percent_of_the_mean_size": 30.4, "mean_absolute_difference_in_changes_between_members_as_percent_of_their_mean_size": 50.0}, "rev-vdW-DF2 against r²SCAN+rVV10": {"on_each_member's_sign": {"agree": 4, "disagree": 0}, "on_each_pair's_order": {"agree": 4, "disagree": 0, "too_close_to_tell": 2}, "mean_difference": 0.103, "mean_absolute_difference_as_percent_of_the_mean_size": 20.1, "mean_absolute_difference_in_changes_between_members_as_percent_of_their_mean_size": 36.1}, "ωB97M-V against r²SCAN+rVV10": {"on_each_member's_sign": {"agree": 4, "disagree": 0}, "on_each_pair's_order": {"agree": 3, "disagree": 0, "too_close_to_tell": 3}, "mean_difference": 0.193, "mean_absolute_difference_as_percent_of_the_mean_size": 37.7, "mean_absolute_difference_in_changes_between_members_as_percent_of_their_mean_size": 52.8}, "RPBE against r²SCAN+rVV10": {"on_each_member's_sign": {"agree": 4, "disagree": 0}, "on_each_pair's_order": {"agree": 3, "disagree": 1, "too_close_to_tell": 2}, "mean_difference": 0.812, "mean_absolute_difference_as_percent_of_the_mean_size": 159.3, "mean_absolute_difference_in_changes_between_members_as_percent_of_their_mean_size": 286.1}, "CCSD(T) on a cluster against r²SCAN+rVV10": {"on_each_member's_sign": {"agree": 3, "disagree": 0}, "on_each_pair's_order": {"agree": 2, "disagree": 0, "too_close_to_tell": 1}, "mean_difference": 0.247, "mean_absolute_difference_as_percent_of_the_mean_size": 47.7, "mean_absolute_difference_in_changes_between_members_as_percent_of_their_mean_size": 63.6}}}, {"quantity": "the adsorption energy, in eV", "methods_and_checks": [{"for": ["Si(OMe)₄", "Si(nPr)(OMe)₃", "SiMe(OMe)₃"], "about": "Plane-wave PAW DFT on slabs in the DFT code, with no zero-point terms. A learned potential proposed the structures, r²SCAN+rVV10 converged them, and any other method is a single point on those. This sort of step missed our check against measurements. Against 4 measured apparent activation energies, of silanes with silica's OH and of water with Al–CH₃, with zero-point terms added, r²SCAN+rVV10 was off by 0.27 eV on average (31% of their mean size), and too low in 2. On the same structures the error was 0.26 eV (30%) in HSE06-D3(BJ), 0.28 eV (33%) in rev-vdW-DF2, 0.48 eV (56%) in RPBE. Of 5 differences over 0.3 eV between those cases, r²SCAN+rVV10 had the right sign in 3, and was off by 0.45 eV (55%) on average. One reference was measured in supercritical CO₂, and one is our slope through two measured rates. No barrier of a metal precursor, or on a nitride, was checked. As a rough test of energies, one molecule's ligand exchanges in r²SCAN+rVV10 released this share of a whole cycle's measured heat, which includes the film's condensation: 72% for Al₂O₃. RPBE has no dispersion term, so can put a state that dispersion binds, as it does a large adsorbed molecule, far too high. The methods' agreement is therefore also counted without it. A value “on a cluster” is a hybrid's on the slab, corrected to the named method on a cluster that is cut from it, and so isn't independent of that hybrid's."}, {"for": ["SiPh(OMe)₃"], "about": "Plane-wave PAW DFT on slabs in the DFT code, with no zero-point terms. A learned potential proposed the structures, r²SCAN+rVV10 converged them, and any other method is a single point on those. This sort of step missed our check against measurements. Against 4 measured apparent activation energies, of silanes with silica's OH and of water with Al–CH₃, with zero-point terms added, r²SCAN+rVV10 was off by 0.27 eV on average (31% of their mean size), and too low in 2. On the same structures the error was 0.26 eV (30%) in HSE06-D3(BJ), 0.28 eV (33%) in rev-vdW-DF2, 0.48 eV (56%) in RPBE. Of 5 differences over 0.3 eV between those cases, r²SCAN+rVV10 had the right sign in 3, and was off by 0.45 eV (55%) on average. One reference was measured in supercritical CO₂, and one is our slope through two measured rates. No barrier of a metal precursor, or on a nitride, was checked. As a rough test of energies, one molecule's ligand exchanges in r²SCAN+rVV10 released this share of a whole cycle's measured heat, which includes the film's condensation: 72% for Al₂O₃. RPBE has no dispersion term, so can put a state that dispersion binds, as it does a large adsorbed molecule, far too high. The methods' agreement is therefore also counted without it."}], "members": [{"member": "Si(OMe)₄", "note": "Its own record lists a doubt. It lies at whichever site of one amorphous patch its own search chose, so a difference from another member can be that of their sites.", "r²SCAN+rVV10": -0.51, "CCSD(T) on a cluster": -0.43, "HSE06-D3(BJ)": -0.46, "rev-vdW-DF2": -0.44, "RPBE": -0.14, "ωB97M-V": -0.45}, {"member": "Si(nPr)(OMe)₃", "note": "It lies at whichever site of one amorphous patch its own search chose, so a difference from another member can be that of their sites.", "r²SCAN+rVV10": -0.41, "CCSD(T) on a cluster": -0.33, "HSE06-D3(BJ)": -0.34, "rev-vdW-DF2": -0.32, "RPBE": 0.06, "ωB97M-V": -0.33}, {"member": "SiMe(OMe)₃", "note": "It lies at whichever site of one amorphous patch its own search chose, so a difference from another member can be that of their sites.", "r²SCAN+rVV10": -0.55, "CCSD(T) on a cluster": -0.47, "HSE06-D3(BJ)": -0.5, "rev-vdW-DF2": -0.48, "RPBE": -0.08, "ωB97M-V": -0.47}, {"member": "SiPh(OMe)₃", "note": "Its own record lists a doubt. It lies at whichever site of one amorphous patch its own search chose, so a difference from another member can be that of their sites.", "r²SCAN+rVV10": -0.65, "HSE06-D3(BJ)": -0.58, "rev-vdW-DF2": -0.57, "RPBE": -0.11, "ωB97M-V": -0.58}], "agreement": {"margin": 0.03, "all methods but CCSD(T) on a cluster and RPBE": {"on_each_member's_sign": {"agree": 4, "disagree": 0}, "on_each_pair's_order": {"agree": 5, "disagree": 0, "too_close_to_tell": 1}}, "all methods": {"on_each_member's_sign": {"agree": 3, "disagree": 1}, "on_each_pair's_order": {"agree": 3, "disagree": 1, "too_close_to_tell": 2}}, "HSE06-D3(BJ) against r²SCAN+rVV10": {"on_each_member's_sign": {"agree": 4, "disagree": 0}, "on_each_pair's_order": {"agree": 6, "disagree": 0}, "mean_difference": 0.06, "mean_absolute_difference_as_percent_of_the_mean_size": 11.3, "mean_absolute_difference_in_changes_between_members_as_percent_of_their_mean_size": 10.5}, "rev-vdW-DF2 against r²SCAN+rVV10": {"on_each_member's_sign": {"agree": 4, "disagree": 0}, "on_each_pair's_order": {"agree": 6, "disagree": 0}, "mean_difference": 0.0775, "mean_absolute_difference_as_percent_of_the_mean_size": 14.6, "mean_absolute_difference_in_changes_between_members_as_percent_of_their_mean_size": 9.2}, "ωB97M-V against r²SCAN+rVV10": {"on_each_member's_sign": {"agree": 4, "disagree": 0}, "on_each_pair's_order": {"agree": 5, "disagree": 0, "too_close_to_tell": 1}, "mean_difference": 0.0725, "mean_absolute_difference_as_percent_of_the_mean_size": 13.7, "mean_absolute_difference_in_changes_between_members_as_percent_of_their_mean_size": 9.2}, "RPBE against r²SCAN+rVV10": {"on_each_member's_sign": {"agree": 3, "disagree": 1}, "on_each_pair's_order": {"agree": 3, "disagree": 1, "too_close_to_tell": 2}, "mean_difference": 0.463, "mean_absolute_difference_as_percent_of_the_mean_size": 87.3, "mean_absolute_difference_in_changes_between_members_as_percent_of_their_mean_size": 67.1}, "CCSD(T) on a cluster against r²SCAN+rVV10": {"on_each_member's_sign": {"agree": 3, "disagree": 0}, "on_each_pair's_order": {"agree": 3, "disagree": 0}, "mean_difference": 0.08, "mean_absolute_difference_as_percent_of_the_mean_size": 16.3, "mean_absolute_difference_in_changes_between_members_as_percent_of_their_mean_size": 0.0}}}, {"quantity": "the reaction energy, in eV", "methods_and_checks": [{"for": ["Si(OMe)₄", "Si(nPr)(OMe)₃", "SiMe(OMe)₃"], "about": "Plane-wave PAW DFT on slabs in the DFT code, with no zero-point terms. A learned potential proposed the structures, r²SCAN+rVV10 converged them, and any other method is a single point on those. This sort of step missed our check against measurements. Against 4 measured apparent activation energies, of silanes with silica's OH and of water with Al–CH₃, with zero-point terms added, r²SCAN+rVV10 was off by 0.27 eV on average (31% of their mean size), and too low in 2. On the same structures the error was 0.26 eV (30%) in HSE06-D3(BJ), 0.28 eV (33%) in rev-vdW-DF2, 0.48 eV (56%) in RPBE. Of 5 differences over 0.3 eV between those cases, r²SCAN+rVV10 had the right sign in 3, and was off by 0.45 eV (55%) on average. One reference was measured in supercritical CO₂, and one is our slope through two measured rates. No barrier of a metal precursor, or on a nitride, was checked. As a rough test of energies, one molecule's ligand exchanges in r²SCAN+rVV10 released this share of a whole cycle's measured heat, which includes the film's condensation: 72% for Al₂O₃. RPBE has no dispersion term, so can put a state that dispersion binds, as it does a large adsorbed molecule, far too high. The methods' agreement is therefore also counted without it. A value “on a cluster” is a hybrid's on the slab, corrected to the named method on a cluster that is cut from it, and so isn't independent of that hybrid's."}, {"for": ["SiPh(OMe)₃"], "about": "Plane-wave PAW DFT on slabs in the DFT code, with no zero-point terms. A learned potential proposed the structures, r²SCAN+rVV10 converged them, and any other method is a single point on those. This sort of step missed our check against measurements. Against 4 measured apparent activation energies, of silanes with silica's OH and of water with Al–CH₃, with zero-point terms added, r²SCAN+rVV10 was off by 0.27 eV on average (31% of their mean size), and too low in 2. On the same structures the error was 0.26 eV (30%) in HSE06-D3(BJ), 0.28 eV (33%) in rev-vdW-DF2, 0.48 eV (56%) in RPBE. Of 5 differences over 0.3 eV between those cases, r²SCAN+rVV10 had the right sign in 3, and was off by 0.45 eV (55%) on average. One reference was measured in supercritical CO₂, and one is our slope through two measured rates. No barrier of a metal precursor, or on a nitride, was checked. As a rough test of energies, one molecule's ligand exchanges in r²SCAN+rVV10 released this share of a whole cycle's measured heat, which includes the film's condensation: 72% for Al₂O₃. RPBE has no dispersion term, so can put a state that dispersion binds, as it does a large adsorbed molecule, far too high. The methods' agreement is therefore also counted without it."}], "members": [{"member": "Si(OMe)₄", "note": "Its own record lists a doubt. It lies at whichever site of one amorphous patch its own search chose, so a difference from another member can be that of their sites.", "r²SCAN+rVV10": -0.02, "HSE06-D3(BJ)": 0.01, "rev-vdW-DF2": 0.0, "RPBE": -0.19, "ωB97M-V": 0.05}, {"member": "Si(nPr)(OMe)₃", "note": "In RPBE another of its products lies lower. It lies at whichever site of one amorphous patch its own search chose, so a difference from another member can be that of their sites.", "r²SCAN+rVV10": 0.06, "HSE06-D3(BJ)": 0.1, "rev-vdW-DF2": 0.13, "RPBE": 0.17, "ωB97M-V": 0.09}, {"member": "SiMe(OMe)₃", "note": "It lies at whichever site of one amorphous patch its own search chose, so a difference from another member can be that of their sites.", "r²SCAN+rVV10": -0.08, "HSE06-D3(BJ)": -0.02, "rev-vdW-DF2": -0.03, "RPBE": -0.11, "ωB97M-V": -0.03}, {"member": "SiPh(OMe)₃", "note": "Its own record lists a doubt. It lies at whichever site of one amorphous patch its own search chose, so a difference from another member can be that of their sites.", "r²SCAN+rVV10": 0.08, "HSE06-D3(BJ)": 0.05, "rev-vdW-DF2": 0.08, "RPBE": -0.06, "ωB97M-V": 0.09}], "agreement": {"margin": 0.03, "all methods but RPBE": {"on_each_member's_sign": {"agree": 2, "disagree": 0, "too_close_to_tell": 2}, "on_each_pair's_order": {"agree": 4, "disagree": 0, "too_close_to_tell": 2}}, "all methods": {"on_each_member's_sign": {"agree": 1, "disagree": 2, "too_close_to_tell": 1}, "on_each_pair's_order": {"agree": 4, "disagree": 1, "too_close_to_tell": 1}}, "HSE06-D3(BJ) against r²SCAN+rVV10": {"on_each_member's_sign": {"agree": 2, "disagree": 0, "too_close_to_tell": 2}, "on_each_pair's_order": {"agree": 4, "disagree": 0, "too_close_to_tell": 2}, "mean_difference": 0.025, "mean_absolute_difference_as_percent_of_the_mean_size": 66.7, "mean_absolute_difference_in_changes_between_members_as_percent_of_their_mean_size": 50.0}, "rev-vdW-DF2 against r²SCAN+rVV10": {"on_each_member's_sign": {"agree": 2, "disagree": 0, "too_close_to_tell": 2}, "on_each_pair's_order": {"agree": 4, "disagree": 0, "too_close_to_tell": 2}, "mean_difference": 0.035, "mean_absolute_difference_as_percent_of_the_mean_size": 58.3, "mean_absolute_difference_in_changes_between_members_as_percent_of_their_mean_size": 42.9}, "ωB97M-V against r²SCAN+rVV10": {"on_each_member's_sign": {"agree": 2, "disagree": 0, "too_close_to_tell": 2}, "on_each_pair's_order": {"agree": 5, "disagree": 0, "too_close_to_tell": 1}, "mean_difference": 0.04, "mean_absolute_difference_as_percent_of_the_mean_size": 66.7, "mean_absolute_difference_in_changes_between_members_as_percent_of_their_mean_size": 35.7}, "RPBE against r²SCAN+rVV10": {"on_each_member's_sign": {"agree": 2, "disagree": 1, "too_close_to_tell": 1}, "on_each_pair's_order": {"agree": 4, "disagree": 1, "too_close_to_tell": 1}, "mean_difference": -0.0575, "mean_absolute_difference_as_percent_of_the_mean_size": 187.5, "mean_absolute_difference_in_changes_between_members_as_percent_of_their_mean_size": 169.6}}}]}